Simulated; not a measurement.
{"material": "A free film of polar orthorhombic (Pca2₁) ZrO2 with (001) faces, 8 layers of cations thick, at its crystal's own lattice, with 1 × (F⁻ added on the polarisation's positive face and O replaced by F on its negative one) in the cell", "series": ["A free film of polar orthorhombic (Pca2₁) ZrO2 with (001) faces, at its crystal's own lattice, with 1 × (F⁻ added on the polarisation's positive face and O replaced by F on its negative one) in the cell. What changes is the thickness.", "A free film of polar orthorhombic (Pca2₁) ZrO2 with (001) faces, 8 layers of cations thick, at its crystal's own lattice. What changes is what cancels the polarisation's bound charge.", "A free film of a compound in the phase polar orthorhombic (Pca2₁) with (001) faces, 8 layers of cations thick, at its crystal's own lattice, with 1 × (F⁻ added on the polarisation's positive face and O replaced by F on its negative one) in the cell. What changes is the compound."], "method": "Plane-wave PAW DFT in VASP 6.6.1, with static nuclei and a 600 eV cutoff, on a neutral periodic film of Zr16O31F2 with 14 Å of vacuum and a dipole correction. It was cut from the crystal's r²SCAN+rVV10 structure (indexed on a cell of 5.273, 5.062 and 5.085 Å at 90.0°, 90.0° and 90.0°), with a face of 5.062 × 5.273 Å at 90.0°. Energies are on a 2×2 k-mesh that is shifted off Γ. Levels are on a 2×2 one with Γ, which can miss a band's edge, and so are HSE06's energies, as differences from r²SCAN+rVV10's. One-shot HSE06 is HSE06's energy and levels on r²SCAN+rVV10's orbitals, without self-consistency. There is no vibrational energy, substrate or electrode. The learned potential PET-MAD, with an electrostatic term of ours, relaxed 768 arrangements of a face on 1 cut of the crystal, with the inside held, and then 24 whole films. It also relaxed 1 start made from the forms that like films take at another thickness or strain, in a smaller cell or in a like compound. With steps from PET-MAD, r²SCAN+rVV10 relaxed 1 structure. No larger cell was searched, and no other phase unless this film or a like one fell into it. Every atom was free, with no symmetry. The other functionals' values are single points on that structure and on its crystal's. By our own marks, a film keeps its phase if at most a twentieth of its middle layers' bonds break, as few are new, and as vectors they lie within 0.35 Å of the crystal's on average. A bond that moves by over 1.2 Å counts as broken.", "known_errors": ["We have no measured energy for this sort of ending.", "The crystals' ionisation energies in HSE06, one-shot or self-consistent, against 9 from photoemission on oxides and GaN: 7% off on average (our mark is 10%), and 3 are too large in size; the changes between them are 71% off (mark 50%), and 24 of 27 go the right way. This missed our marks.", "A search with twice the effort, from another seed, found a lower form, by over 0.02 J/m², in 3 of 34 films with an ending or moved ions that keep their phase. The largest gain was 0.09 J/m², or 8% of their mean surface energy.", "The records give the forms so found, but a film with no such start may have missed as much.", "In PBEsol, Quantum ESPRESSO's energies for each area differ from VASP's by 1.1% on average, in 82 of our bare films.", "On average over the 319 of our bare ZrO2 films that had both, one-shot HSE06 differs from self-consistent HSE06 by 0.2% in the energy for each area, +0.05 eV (+0.6%) in the ionisation energy and +0.12 eV (+2.4%) in the gap."], "doubts": ["Some of these results are doubtful; see the notes after them."], "thickness_at_the_crystal's_density_nm": 2.03, "r²SCAN+rVV10_phase": "Of the 70 bonds that its middle has as cut, it has broken 0, and it has made 0 new. As vectors they lie 0.05 Å from the crystal's. The coordination there is 6.8. So it keeps its phase.", "energies": {"about": "The film's energy over that of its crystal and the gases, for the area of its two faces, so it's their mean. The cell takes up 2 HF and gives off 1 H2O, as free molecules at 0 K.", "surface_energy_J_per_m2": {"r²SCAN+rVV10": 1.197, "r²SCAN": 0.995, "PBEsol": 0.968, "LDA": 1.106, "one-shot HSE06": 0.951, "HSE06": 0.949, "spread_as_percent_of_the_main_value": 21}, "the_compound's_usual_phase": "monoclinic (P2₁/c)", "the_film's_energy_over_that_phase's_crystal_and_the_gases_meV_per_cation": {"r²SCAN+rVV10": 284.0, "r²SCAN": 257.1, "PBEsol": 253.8, "LDA": 270.4, "one-shot HSE06": 260.3, "HSE06": 260.3}, "its_own_crystal's_part_of_that_meV_per_cation": {"r²SCAN+rVV10": 34.8, "r²SCAN": 50.0, "PBEsol": 52.3, "LDA": 40.1, "one-shot HSE06": 62.4, "HSE06": 62.7}, "energy_of_the_change_from_the_bare_film_eV": {"for": "each pair of charges", "r²SCAN+rVV10": -1.649, "r²SCAN": -1.287, "PBEsol": -1.166, "LDA": -1.801, "one-shot HSE06": -0.883, "HSE06": -0.886, "methods_agree_on_the_sign": "yes"}}, "r²SCAN+rVV10_stress": {"about": "The film's stress beyond its crystal's, as the mean of its two faces. It's positive where a face would shrink, and x is along the cell's first axis.", "surface_stress_N_per_m": {"xx": 2.04, "yy": -0.33, "xy": 2.33}}, "r²SCAN+rVV10_polarisation": {"the_crystal's_bound_charge_by_formal_charges": "0.91 e on each face of the cell (55 μC/cm²), positive on the bottom", "opposite_charge_of_the_moved_ions_e": 1, "cations'_mean_shift_against_the_anions_along_x_y_and_the_normal_A": {"in_the_crystal": [0.0, 0.0, -0.289], "in_the_film's_middle": [0.001, -0.001, -0.318]}, "about_that_shift": "The film's is the crystal's, plus the mean change in each middle cation's offset from the centre of the 8 anions that are its nearest in the unstrained crystal.", "that_shift_in_the_middle_along_the_crystal's_as_percent_of_it": 110}, "levels_eV": {"the_top's_vacuum_over_the_bottom's": {"r²SCAN+rVV10": 0.94, "r²SCAN": 0.94, "PBEsol": 0.9, "LDA": 0.91, "HSE06": 0.86}, "about_the_edges": "Against the vacuum beside each face. The film's own edges are its last filled and first empty levels, wherever in the film they lie. The crystal's edges are those of the bulk, placed by the mean potential at the middle layers' cations, so they leave out surface states and confinement.", "the_film's_own_edges": {"r²SCAN+rVV10": {"top": {"ionisation_energy": 7.3, "electron_affinity": 3.63}, "bottom": {"ionisation_energy": 6.37, "electron_affinity": 2.7}, "gap": 3.67}, "one-shot HSE06": {"top": {"ionisation_energy": 8.07, "electron_affinity": 3.16}, "bottom": {"ionisation_energy": 7.15, "electron_affinity": 2.23}, "gap": 4.91}, "HSE06": {"top": {"ionisation_energy": 8.06, "electron_affinity": 3.14}, "bottom": {"ionisation_energy": 7.2, "electron_affinity": 2.28}, "gap": 4.92}}, "the_crystal's_edges": {"r²SCAN+rVV10": {"top": {"ionisation_energy": 7.56, "electron_affinity": 3.17}, "bottom": {"ionisation_energy": 6.63, "electron_affinity": 2.25}, "gap": 4.38}, "one-shot HSE06": {"top": {"ionisation_energy": 8.3, "electron_affinity": 2.7}, "bottom": {"ionisation_energy": 7.38, "electron_affinity": 1.77}, "gap": 5.61}, "HSE06": {"top": {"ionisation_energy": 8.24, "electron_affinity": 2.73}, "bottom": {"ionisation_energy": 7.38, "electron_affinity": 1.88}, "gap": 5.51}}}, "r²SCAN+rVV10_structure": {"about": "Coordinations are Hoppe's effective ones, with their weighted bond lengths. An anion's charge is Bader's, with its hydrogens'. A face's anions are those down to 1.2 Å under its outer layer of cations.", "space_group_within_0.05_A": "P1", "its_cut_leaves_two_like_faces": false, "the_crystal": {"coordination": 6.8, "bond_A": 2.148, "bader_charge_e": 2.68, "anions": ["4 O on 3 cations at 2.12 Å, -1.33 e", "4 O on 4 cations at 2.19 Å, -1.35 e"]}, "layers_of_cations_from_the_top": {"coordination": [5.7, 6.6, 6.8, 6.8, 6.8, 6.8, 6.9, 5.4], "bond_A": [2.101, 2.149, 2.149, 2.149, 2.149, 2.15, 2.158, 2.077], "bader_charge_e": [2.65, 2.68, 2.68, 2.68, 2.68, 2.68, 2.68, 2.65]}, "spacings_between_them_A": [2.517, 2.556, 2.536, 2.538, 2.529, 2.521, 2.408], "their_changes_from_the_crystal's_percent": [-1.0, 0.5, -0.2, -0.2, -0.5, -0.9, -5.3], "each_face's_anions_and_any_foreign_ones_inside": {"top": ["1 F on 2 cations at 2.15 Å, -0.77 e", "1 O on 2 cations at 1.99 Å, -1.20 e", "2 O on 3 cations at 2.18 Å, -1.35 e"], "bottom": ["1 F on 2 cations at 2.25 Å, -0.79 e", "1 O on 2 cations at 2.02 Å, -1.29 e", "1 O on 3 cations at 2.17 Å, -1.26 e", "2 O on 4 cations at 2.20 Å, -1.36 e"]}, "cell_A": [[5.062, 0.0, 0.0], [0.0, 5.273, 0.0], [0.0, 0.0, 34.2]], "fractional_positions": {"F": "0.4707 0.2818 0.7951; 0.4369 0.2233 0.2049", "O": "0.5054 0.7843 0.7920; 0.9264 0.3712 0.7425; 0.0556 0.8648 0.7401; 0.4542 0.2383 0.7218; 0.5331 0.7413 0.7192; 0.9248 0.1329 0.6650; 0.0739 0.6330 0.6649; 0.4615 0.2699 0.6479; 0.5392 0.7700 0.6470; 0.0744 0.8728 0.5909; 0.9279 0.3731 0.5907; 0.4606 0.2370 0.5733; 0.5407 0.7373 0.5728; 0.9261 0.1317 0.5167; 0.0750 0.6323 0.5164; 0.4605 0.2683 0.4990; 0.5409 0.7678 0.4987; 0.0781 0.8758 0.4430; 0.9254 0.3741 0.4429; 0.4607 0.2374 0.4248; 0.5435 0.7382 0.4242; 0.0866 0.6231 0.3712; 0.9208 0.1259 0.3693; 0.4589 0.2631 0.3511; 0.5458 0.7642 0.3489; 0.0890 0.8863 0.3011; 0.8959 0.4026 0.3003; 0.4315 0.2493 0.2782; 0.5295 0.7436 0.2717; 0.8725 0.1029 0.2403; 0.0654 0.6323 0.2263", "Zr": "0.7016 0.0192 0.7582; 0.2906 0.5483 0.7581; 0.7436 0.4669 0.6855; 0.2635 0.9734 0.6836; 0.2712 0.5341 0.6099; 0.7313 0.0336 0.6097; 0.7345 0.4712 0.5357; 0.2681 0.9712 0.5356; 0.7337 0.0339 0.4616; 0.2696 0.5347 0.4613; 0.7355 0.4677 0.3875; 0.2674 0.9707 0.3874; 0.2664 0.5350 0.3151; 0.7260 0.0386 0.3125; 0.2305 0.9712 0.2435; 0.7412 0.4529 0.2432"}}, "notes_on_the_results": {"doubts": ["The bare film leaves this phase, so the energy of the change from it includes that, and is only rough. "]}, "run_times": ["a crystal's r²SCAN+rVV10 relaxation in VASP, with steps from PET-MAD, 2 runs (12 atoms): 274 to 1,361 s each on 16 vCPUs (AMD EPYC).", "a search of the faces with the learned potential PET-MAD, 5 runs (48 to 49 atoms): 152 to 741 s each on 16 vCPUs (AMD EPYC, Intel Xeon).", "a film's r²SCAN+rVV10 relaxation in VASP, with steps from PET-MAD, 14 runs (48 to 49 atoms): 698 to 4,267 s each on 16 vCPUs (AMD EPYC, Intel Xeon).", "relaxations with the learned potential PET-MAD, 3 runs (48 to 49 atoms): 40 to 62 s each on 8 vCPUs (AMD EPYC, Intel Xeon).", "a film's single points in VASP, in r²SCAN+rVV10, r²SCAN, PBEsol and the LDA, with Bader's charges by critic2, 2 runs (48 to 49 atoms): 901 to 1,200 s each on 16 vCPUs (AMD EPYC).", "a film's one-shot HSE06 single point in VASP, after one in r²SCAN+rVV10, 2 runs (48 to 49 atoms): 551 to 611 s each on 16 vCPUs (AMD EPYC, Intel Xeon).", "a film's HSE06 single point in VASP, after one in r²SCAN+rVV10, 2 runs (48 to 49 atoms): 3,480 to 4,694 s each on 32 vCPUs (AMD EPYC, Intel Xeon).", "a crystal's single points in VASP, in r²SCAN+rVV10, r²SCAN, PBEsol and the LDA, with Bader's charges by critic2 (12 atoms): 222 s on 8 vCPUs (AMD EPYC).", "a crystal's one-shot HSE06 single point in VASP, after one in r²SCAN+rVV10, 3 runs (12 atoms): 152 to 197 s each on 8 vCPUs (AMD EPYC).", "a crystal's HSE06 single point in VASP, after one in r²SCAN+rVV10 (12 atoms): 718 s on 16 vCPUs (AMD EPYC).", "a crystal's single points in VASP, in r²SCAN+rVV10, r²SCAN, PBEsol and the LDA, with Bader's charges by critic2, 2 runs (12 atoms): 179 to 240 s each on 16 vCPUs (AMD EPYC).", "a crystal's HSE06 single point in VASP, after one in r²SCAN+rVV10, 2 runs (12 atoms): 1,148 to 1,197 s each on 32 vCPUs (AMD EPYC).", "a molecule's r²SCAN+rVV10 relaxation in VASP, and its single points in the other functionals, 2 runs (2 to 3 atoms): 457 to 496 s each on 16 vCPUs (AMD EPYC)."]}